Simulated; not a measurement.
{"formula": "KY(SO4)2", "space_group": "P-3", "property": "relaxed structure and formation energy", "method": {"name": "r²SCAN", "program": "dft", "known_error": "On oxides and halides in our tests, it missed measured formation enthalpies by 0.07 eV per atom and volumes by 1% on average. Its competing phases and elements may have used any of our builds. Put on one zero, their energies agreed within 0.13 meV per atom in nine of ten, but about one magnetic run in fifty ended in another state."}, "notes": ["A learned potential took the relaxation's first steps, and DFT finished it. No distortion of lower symmetry was looked for, except any that an order of spins or orbitals brings, so the crystal may be unstable against one.", "The hull is built from a list of measured and predicted phases of these elements, in the same method. Most of those were relaxed by a learned potential and then loosely by DFT, which in a few left the potential's cell as it was.", "In our tests the cohesive energies of 22 transition metals missed by 0.4 eV per atom on average, and a compound carries its elements' errors in proportion.", "A label such as O1 counts that element's sites, in the structure's order.", "The gap in r²SCAN is typically 20 to 30% too narrow, by our tests."], "structure": {"cell": {"a": 5.205, "c": 7.959}, "sites": [["K", "1a", 0, 0, 0], ["Y", "1b", 0, 0, 0.5], ["S", "2d", "1/3", "2/3", 0.2576], ["O", "2d", "1/3", "2/3", 0.0761], ["O", "6g", 0.1013, 0.3744, 0.3246]], "relaxed_in": "r²SCAN", "before_relaxation": {"source": "a calculated one from the Alexandria database", "space_group": "P-3", "cell": {"a": 5.326, "c": 8.183}, "sites": [["K", "1a", 0, 0, 0], ["Y", "1b", 0, 0, 0.5], ["S", "2d", "1/3", "2/3", 0.2635], ["O", "2d", "1/3", "2/3", 0.0856], ["O", "6g", 0.1188, 0.3733, 0.3287]]}}, "values": {"formation_energy_eV_per_atom": -2.245, "energy_above_hull_meV_per_atom": 26, "cohesive_energy_eV_per_atom": 5.05, "band_gap_eV": 6.43, "gap_is_direct": true, "least_direct_gap_eV": 6.43, "density_g_per_cm3": 2.85, "volume_Å3_per_atom": 15.56, "magnetic_order": "none", "dimensions_of_bonding": 3, "is_polar": false, "nearest_neighbours_Å": {"S–O": 1.44, "Y–O": 2.24, "K–O": 3.07}, "neighbours": {"K": "12 O (6 at 3.07 and 6 at 3.12 Å) [distorted KO₁₂ cuboctahedron]", "Y": "6 O at 2.24 Å [YO₆ octahedron, angles 85 to 95°]", "S": "4 O (1 at 1.44 and 3 at 1.49 Å)", "O1": "1 S at 1.44 Å and 3 K at 3.07 Å", "O2": "1 S at 1.49 Å, 1 Y at 2.24 Å and 1 K at 3.12 Å"}, "shortest_distances_of_other_pairs_Å": {"K–Y": 3.98}, "lowest_mixture_of_other_formulas": [{"formula": "K3Y(SO4)3", "space_group": "Pc", "share_of_atoms": 0.528, "formation_energy_eV_per_atom": -2.192, "structure_is_by_analogy": true}, {"formula": "Y2(SO4)3", "space_group": "Pbcn", "share_of_atoms": 0.472, "formation_energy_eV_per_atom": -2.321, "structure_is_from": "the Materials Project"}], "energy_above_that_mixture_meV_per_atom": 8}, "notes_on_the_results": {"notes": ["Through its 6 O, Y shares corners with 6 S. Through its 4 O, S shares corners with 3 Y. That count leaves out K.", "The formation energy is relative to bcc K, hcp Y (ferromagnetic in r²SCAN, unlike the real metal; the moments lower that metal by about 40 meV per Y atom), orthorhombic S₈ and O₂ molecules.", "The crystal lies 26 meV per atom above another structure of this formula, one built by analogy with a form of KNdS₂O₈, in space group P-1. That structure has a formation energy of −2.270 eV per atom and 13.3 Å³ per atom, and is listed with 24 atoms in its primitive cell. On its own mesh of k-points, that structure's gap is 6.3 eV in r²SCAN.", "No moments survive from a start with parallel spins.", "The band gap is direct, at Γ."]}, "run_times": {"relaxation_and_ground_state": ["The learned potential PET-MAD, first guess at the structure, which DFT may not use (12 atoms): 16 s on 4 vCPUs (Intel Xeon).", "r²SCAN single point, 2 runs (12 atoms): 9 s (48 k-points, spin-polarised) and 17 s (192 k-points) on 4 vCPUs (Intel Xeon).", "r²SCAN relaxation (12 atoms, 48 k-points, 8 steps): 19 s on 4 vCPUs (Intel Xeon).", "r²SCAN single point with band energies, 2 runs (12 atoms, 48 k-points): 6 s (bands at 4 k-points) and 19 s (bands at 68 k-points) on 4 vCPUs (Intel Xeon).", "Together these used 5.7 vCPU-minutes."]}}